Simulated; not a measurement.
{"formula": "Y2ScIn", "space_group": "P2_1/m", "property": "magnetic ground state among collinear orders", "method": {"name": "r²SCAN", "program": "dft", "known_error": "On metals with no moment on V to Ni or in an f shell in our tests, it told rightly whether a magnet has a net moment or is an antiferromagnet in 4 of 7, gave moments to 7 of 18 that have no magnetic order, and made weak magnets' moments several times too large. Its competing phases and elements may have used any of our builds. Put on one zero, their energies agreed within 0.13 meV per atom in nine of ten, but about one magnetic run in fifty ended in another state."}, "notes": ["The moments are spins alone, and a site's is that within a sphere whose radius is about 0.4 of its atom's shortest bond.", "A label such as Y1 counts that element's sites, in the structure's order."], "caution": "Some of these results are doubtful; see the notes after them.", "structure": {"cell": {"a": 6.607, "b": 5.246, "c": 6.577, "beta": 101}, "sites": [["Y", "2e", 0.0683, 0.25, 0.3342], ["Y", "2e", 0.2952, 0.25, 0.8682], ["Sc", "2e", 0.5852, 0.25, 0.4186], ["In", "2e", 0.7716, 0.25, 0.8687]], "relaxed_in": "r²SCAN", "starting_structure": "a calculated one from the Alexandria database"}, "values": {"magnetic_order": "antiferromagnetic", "kind_of_order_is_decided_in_this_method": true, "net_moment_μB_per_formula_unit": 0.0, "site_moments_μB": {"Y1": [0.18, -0.18], "Y2": [0.12, -0.12], "Sc": [0.24, -0.24]}, "list_of_orders": [{"order": "the ground state's order (spins opposed in all of the Sc–Sc pairs at 3.10 Å, none of the Sc–Y1 pairs at 3.32 Å, all at 3.34 Å, all of the Y1–Y1 pairs at 5.10 Å and none of the Sc–Sc pairs at 6.01 Å)", "energy_meV_per_magnetic_atom": -7.2}, {"order": "spins opposed in all of the Sc–Sc pairs at 3.10 Å, none of the Sc–Y1 pairs at 3.32 Å, all at 3.34 Å, none of the Y1–Y1 pairs at 5.10 Å and half of the Sc–Sc pairs at 6.01 Å", "energy_meV_per_magnetic_atom": -6.2}, {"order": "spins opposed in all of the Sc–Sc pairs at 3.10 Å and all at 6.01 Å (no moment on Y)", "energy_meV_per_magnetic_atom": -4.4}, {"order": "parallel spins (no moment on Sc)", "energy_meV_per_magnetic_atom": 0}]}, "ground_state": {"method": "r²SCAN", "program": "dft", "energy_above_hull_meV_per_atom": 43}, "notes_on_the_results": {"notes": ["By their coarse meshes of k-points, the list's energies can be several meV off.", "Spins are opposed in all of the Sc–Sc pairs at 3.12 Å and in half of the Sc–Y1 pairs at 3.35 Å. The spins form (1 0 −1) layers 2.2 to 2.9 Å apart, two up and two down. DFT often gives a metal weak moments that the real one lacks, so this one's may not be real.", "This is the lowest state found from 13 collinear starts. The list's distances and energies, per magnetic atom, are from rougher runs with fewer k-points, on the structure relaxed from parallel spins. With the two compared states relaxed and with the full k-points, this state lies 8.7 meV per magnetic atom below parallel spins. The list leaves out further states, from −2.7 up. The atoms that count as magnetic here are half of the Y and all of the Sc."]}}